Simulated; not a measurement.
{"formula": "La2RhAl3", "space_group": "P6_3/mmc", "property": "surface energy and work function", "of": {"face": "(1 0 -1 1)", "terminations": ["Al, with Rh at 0.27 Å beneath it as cut", "La, with La at 0.73 Å and 2 Al at 1.29 Å beneath it as cut"]}, "method": {"name": "r²SCAN on a slab", "program": "dft", "known_error": "In our r²SCAN tests, work functions were 0.2 eV too low on average and up to 0.7 (37 faces of 16 crystals), and five elements' mean surface energies within 21% of measurement; compounds' are untested."}, "notes": ["The surface stress is rough: in our test on one face of a metal, it went from 0.8 to 1.9 N/m with the mesh and the thickness.", "The cut breaks 23.9 La–Al (3.23 to 3.35 Å), 8.6 La–La (3.35 to 3.50 Å), 8.6 La–Rh (3.39 Å), 6.8 Al–Al (2.71 to 3.09 Å) and 5.1 Rh–Al (2.69 Å) bonds per nm², for the two new faces together.", "The slab's two sides differ, so its energy and stress are their means, and any pair of numbers is in the order of the terminations.", "The slab is bare and stoichiometric. A learned potential (PET-OMat) chose its cut and starting positions, from which r²SCAN relaxed it, with its middle held. A reconstruction may have been missed, and no other thickness was tried."], "values": {"mean_surface_energy_J_per_m2": 1.21, "work_function_eV": [3.43, 2.12], "mean_tensile_surface_stress_averaged_over_directions_N_per_m": 1.5, "outer_atoms_move_out_from_slab_middle_A": [{"Al": -0.26}, {"La": -0.19}]}, "structure": {"cell": {"a": 5.802, "c": 8.734}, "sites": [["La", "4f", "1/3", "2/3", 0.0584], ["Rh", "2a", 0, 0, 0], ["Al", "6h", 0.8444, 0.6888, 0.25]], "relaxed_in": "r²SCAN", "starting_structure": "a calculated one from the Alexandria database", "slab": {"atoms": 36, "thickness_A": 13.1, "surface_cell": {"a": 5.8, "b": 10.49, "gamma": 73.9}}}, "ground_state": {"method": "r²SCAN", "program": "dft", "energy_above_hull_meV_per_atom": 28, "magnetic_order": "none"}, "notes_on_the_results": {"notes": ["Another cut of this face gives 1.18 J/m², as the mean of its two sides.", "Another cut of this face gives 1.23 J/m²."]}, "run_times": {"this_property": ["The learned potential PET-OMat, first guess at the structure, which DFT may not use (12 atoms): 8 s on 4 vCPUs (Intel Xeon).", "The learned potential PET-OMat, screening and relaxations of candidate slabs, 3 runs (at most 112 atoms): from 35 s (1 face) to 3.4 min (12 faces) on 16 vCPUs (AMD EPYC), summing to 5.2 min.", "r²SCAN relaxation in a fixed cell, 6 runs (cell with vacuum): from 18 s (24 atoms, 49 k-points, 5 steps) to 7.8 min (72 atoms, 16 k-points, 11 steps) on 16 vCPUs, summing to 14 min.", "r²SCAN single point, 12 runs: from 7 s (12 atoms, 800 k-points) to 2.3 min (72 atoms, 30 k-points, cell with vacuum) on 16 vCPUs, summing to 10 min.", "Together these used 7.9 vCPU-hours.", "These runs were for 6 cuts of its faces together."]}}